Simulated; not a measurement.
{"material": "Be on β-Ga₂O₃(010)", "family": "contacts to zinc oxide and gallium oxide", "design": {"semiconductor": "beta-Ga2O3", "face": "(010)", "contact": "Be"}, "name": "Be on β-Ga₂O₃(010)", "semiconductor": "beta-Ga2O3", "semiconductor_face": "(010)", "contact": "Be", "contact_structure": "hcp", "contact_space_group": "P6_3/mmc", "spin": "none, so any magnetic order is left out", "terminating_element": null, "segregated_element": null, "method": "Periodic cells of alternating semiconductor and contact, each with two interfaces and its own orientation of the contact, which takes the strain. The learned potential PET-MAD chose each cell's endings and arrangement. The DFT code then relaxed all but the semiconductor's middle in r²SCAN (PAW, 480 eV). A barrier joins r²SCAN's Fermi level to the bulk's HSE06 band edges through the electrostatic potential in that middle. It and the interface energy are means of the cell's two interfaces. The interface energy is against the bulk semiconductor and the strained contact, whose strain energy is the learned potential's, at the chemical potentials given, which are in the middle of any range that is left free, and against the pure element for any added atoms. That with no reservoir has each cell at the potentials that favour it least, of those that the two crystals allow. A relaxation has settled once its forces are under 0.12 eV/Å and the next step promises under 0.03 eV, or once they are under 0.35 eV/Å and two steps have gained under 0.03 eV.", "check_against_measurements": {"summary": "This method failed its comparison with measurements on such contacts. Against published electron barriers of 28 contacts on ZnO and β-Ga₂O₃, it was 0.57 eV off (root mean square), and 0.28 eV too low on average. The difference between two contacts was 0.75 eV off, which is worse than the 0.25 eV of predicting none, as it makes barriers vary with the metal far more than measured ones do. Compounds and interface energies are unchecked. That comparison came before the search was made to favour stoichiometric faces, and a rerun of most of its cases was still worse than predicting none. The calculated gaps of ZnO and β-Ga₂O₃ are only 2.50 and 4.19 eV, against a measured 3.35 (as quoted in Allen's thesis, University of Canterbury, 2008) and 4.88 (as quoted by Mock et al., Physical Review B 96, 245205, 2017), so hole barriers are probably too low. So these values are this method's, and aren't known to be a real contact's.", "properties": {}}, "notes": ["every interface is clean and at 0 K; the search lets the outer 3 to 4 Å of each crystal mix, which for a reactive metal can take up most or all of the contact, as that may be only 11 Å thick", "the search is short and can miss the lowest arrangement, and the barriers have no image lowering or band bending", "the k-mesh is shifted to leave out the zone's centre, so states at a band's very edge aren't sampled; a negative barrier means that the Fermi level lies in the band, and its size is rough", "in choosing the cells, any more or less O than a stoichiometric face has was priced at whichever end of the semiconductor's range of chemical potentials favours it least"], "caution": "Some of these results are doubtful; see the notes after them.", "electron_barrier_eV": -0.0, "hole_barrier_eV": 4.19, "hse06_band_gap_eV": 4.19, "interface_energy_J_per_m2": -1.92, "interface_energy_with_no_reservoir_J_per_m2": -0.41, "values_are": "means over the cells", "cells_without_a_result": 0, "barrier_standard_error_eV": 0.27, "barrier_standard_error_is": "from the 0.27 eV by which such a contact's cells usually scatter", "chemical_potentials_against_the_elements_eV": {"Ga": -2.61, "O": -1.74, "Be": 0.0}, "cells": [{"contact_face": "(10-10)", "contact_strains_percent": [6.3, 0.7], "area_angstrom2": 69.1, "formula": "Be97Ga59O96", "electron_barrier_eV": -0.0, "hole_barrier_eV": 4.19, "interface_energy_J_per_m2": -1.92, "rough_electron_barriers_at_the_semiconductors_upper_and_lower_faces_from_the_field_in_its_middle_eV": [0.15, -0.16], "k_mesh": [6, 2, 1], "largest_force_eV_per_angstrom": 0.083, "relaxation_settled": true, "thickest_mixed_layer_angstrom": 3.1, "contact_atoms": 97, "contact_atoms_over_3.6_angstrom_from_the_semiconductors": 49, "structure_from_the_learned_potential": {"lattice_angstrom": [[5.808, 0.0, 0.0], [2.884, 11.902, 0.0], [0.886, 4.965, 36.572]], "species": ["Be", "Be", "Be", "Be", "Be", "Be", "Be", "Be", "Be", "Be", "Be", "Be", "Be", "Be", "Be", "Be", "Be", "Be", "Be", "Be", "Be", "Be", "Be", "Be", "Be", "Be", "Be", "Be", "O", "Be", "Be", "O", "Ga", "O", "Ga", "O", "O", "O", "O", "Be", "Be", "O", "O", "O", "Ga", "Ga", "O", "Ga", "O", "O", "Ga", "O", "O", "Ga", "Ga", "O", "O", "O", "O", "Ga", "Ga", "Ga", "Ga", "Ga", "Ga", "O", "O", "O", "O", "O", "O", "Ga", "Ga", "Ga", "Ga", "O", "O", "O", "O", "O", "O", "Ga", "Ga", "Ga", "Ga", "O", "O", "O", "O", "O", "O", "Ga", "Ga", "Ga", "Ga", "O", "O", "O", "O", "O", "O", "Ga", "Ga", "Ga", "Ga", "O", "O", "O", "O", "O", "O", "Ga", "Ga", "Ga", "Ga", "O", "O", "O", "O", "O", "O", "Ga", "Ga", "Ga", "Ga", "O", "O", "O", "O", "O", "O", "Ga", "Ga", "Ga", "Ga", "O", "O", "O", "O", "O", "O", "Ga", "Ga", "Ga", "Ga", "O", "O", "O", "O", "O", "O", "Ga", "O", "Ga", "Ga", "O", "Ga", "O", "O", "O", "O", "Ga", "Ga", "O", "Ga", "O", "O", "O", "O", "Ga", "O", "Be", "O", "Ga", "O", "O", "Ga", "Ga", "O", "O", "O", "Be", "Be", "Be", "Be", "O", "O", "O", "O", "O", "Ga", "Be", "Ga", "Be", "Be", "Be", "Be", "Be", "Be", "Be", "Be", "Be", "Be", "Be", "Be", "Be", "Be", "Be", "Be", "Be", "Be", "Be", "Be", "Be", "Be", "Be", "Be", "Be", "Be", "Be", "Be", "Be", "Be", "Be", "Be", "Be", "Be", "Be", "Be", "Be", "Be", "Be", "Be", "Be", "Be", "Be", "Be", "Be", "Be", "Be", "Be", "Be", "Be", "Be", "Be", "Be", "Be", "Be", "Be", "Be", "Be", "Be"], "cartesian_positions_angstrom": [[3.514, 3.499, -15.469], [6.747, 10.941, -15.446], [3.172, 7.933, -15.41], [4.943, 9.46, -15.407], [5.338, 5.006, -15.348], [5.666, 0.523, -15.334], [1.655, 1.987, -15.304], [7.159, 6.46, -15.25], [7.871, 9.431, -14.265], [4.593, 2.058, -14.106], [4.258, 6.482, -14.058], [6.392, 3.52, -14.036], [6.078, 7.982, -13.978], [2.415, 4.934, -13.961], [2.759, 0.476, -13.968], [3.821, 10.951, -13.945], [2.664, 2.796, -13.594], [4.366, 4.195, -13.57], [5.882, 10.167, -13.517], [4.06, 8.72, -13.496], [7.582, 11.543, -13.488], [2.342, 7.222, -13.304], [6.197, 5.736, -13.275], [0.762, 1.358, -13.23], [7.78, 9.256, -12.349], [5.076, 2.771, -11.984], [2.97, 3.97, -11.682], [5.673, 8.538, -11.662], [0.402, 1.724, -11.6], [5.874, 11.656, -11.566], [0.172, 0.168, -11.309], [7.042, 9.023, -11.058], [3.169, 6.96, -11.061], [4.394, 3.805, -11.005], [6.069, 5.255, -11.031], [4.485, 11.531, -10.802], [7.281, 11.76, -10.644], [1.75, 3.884, -10.654], [4.714, 7.985, -10.608], [1.247, 2.325, -10.239], [7.259, 10.132, -9.974], [3.008, 6.048, -9.306], [2.722, 2.067, -9.253], [5.936, 5.923, -9.238], [4.329, 1.148, -9.129], [4.348, 10.758, -9.102], [5.982, 1.971, -9.102], [2.92, 4.122, -9.055], [2.708, 9.971, -9.034], [5.965, 9.851, -8.973], [5.655, 7.821, -8.962], [4.188, 4.003, -7.666], [4.314, 0.098, -7.618], [2.872, 6.986, -7.688], [5.796, 4.888, -7.69], [4.396, 11.85, -7.617], [7.109, 7.978, -7.642], [1.574, 3.904, -7.65], [4.457, 7.907, -7.546], [1.36, 1.866, -7.564], [7.336, 10.041, -7.485], [4.358, 10.828, -6.065], [4.354, 1.096, -6.058], [2.982, 4.083, -6.043], [5.71, 7.802, -6.021], [2.754, 9.934, -6.056], [5.96, 1.982, -6.084], [5.936, 9.824, -6.078], [2.77, 2.088, -6.128], [2.84, 6.001, -6.124], [5.834, 5.876, -6.129], [5.802, 4.873, -4.557], [2.89, 7.029, -4.557], [7.328, 10.013, -4.557], [1.364, 1.888, -4.557], [4.192, 3.996, -4.557], [4.5, 7.906, -4.557], [1.58, 3.888, -4.557], [7.111, 8.013, -4.557], [4.309, 0.045, -4.557], [4.382, 11.857, -4.557], [4.339, 10.824, -3.038], [4.352, 1.078, -3.038], [2.982, 4.062, -3.038], [5.709, 7.839, -3.038], [2.729, 9.947, -3.038], [5.962, 1.955, -3.038], [5.926, 9.839, -3.038], [2.766, 2.062, -3.038], [2.847, 5.996, -3.038], [5.844, 5.906, -3.038], [5.802, 4.873, -1.519], [2.89, 7.029, -1.519], [7.328, 10.013, -1.519], [1.364, 1.888, -1.519], [4.192, 3.996, -1.519], [4.5, 7.906, -1.519], [1.58, 3.888, -1.519], [7.111, 8.013, -1.519], [4.309, 0.045, -1.519], [4.382, 11.857, -1.519], [4.339, 10.824, 0.0], [4.352, 1.078, 0.0], [2.982, 4.062, 0.0], [5.709, 7.839, 0.0], [2.729, 9.947, 0.0], [5.962, 1.955, 0.0], [5.926, 9.839, 0.0], [2.766, 2.062, 0.0], [2.847, 5.996, 0.0], [5.844, 5.906, 0.0], [5.802, 4.873, 1.519], [2.89, 7.029, 1.519], [7.328, 10.013, 1.519], [1.364, 1.888, 1.519], [4.192, 3.996, 1.519], [4.5, 7.906, 1.519], [1.58, 3.888, 1.519], [7.111, 8.013, 1.519], [4.309, 0.045, 1.519], [4.382, 11.857, 1.519], [4.339, 10.824, 3.038], [4.352, 1.078, 3.038], [2.982, 4.062, 3.038], [5.709, 7.839, 3.038], [2.729, 9.947, 3.038], [5.962, 1.955, 3.038], [5.926, 9.839, 3.038], [2.766, 2.062, 3.038], [2.847, 5.996, 3.038], [5.844, 5.906, 3.038], [5.802, 4.873, 4.557], [2.89, 7.029, 4.557], [7.328, 10.013, 4.557], [1.364, 1.888, 4.557], [4.192, 3.996, 4.557], [4.5, 7.906, 4.557], [1.58, 3.888, 4.557], [7.111, 8.013, 4.557], [4.309, 0.045, 4.557], [4.382, 11.857, 4.557], [4.347, 10.856, 6.112], [4.355, 1.067, 6.068], [2.97, 4.06, 6.024], [5.702, 7.862, 6.028], [2.731, 9.973, 6.113], [5.975, 1.924, 6.11], [5.935, 9.862, 6.137], [2.765, 2.035, 6.109], [2.843, 6.003, 6.092], [5.844, 5.928, 6.077], [5.801, 4.844, 7.546], [1.59, 3.896, 7.541], [1.383, 1.852, 7.603], [7.353, 10.061, 7.614], [4.462, 7.963, 7.556], [2.871, 7.042, 7.593], [4.206, 3.943, 7.557], [7.106, 8.051, 7.651], [4.315, 0.084, 7.661], [4.38, 11.804, 7.73], [2.946, 4.071, 8.975], [5.67, 7.818, 8.99], [5.857, 5.878, 9.069], [4.371, 1.234, 9.079], [2.895, 5.99, 9.116], [6.003, 2.08, 9.125], [2.724, 2.085, 9.129], [2.683, 9.955, 9.219], [4.337, 10.798, 9.293], [5.945, 9.833, 9.325], [7.35, 9.565, 10.311], [1.646, 3.98, 10.537], [5.81, 4.836, 10.582], [4.615, 7.736, 10.583], [4.246, 3.863, 10.598], [2.949, 6.951, 10.694], [1.357, 2.022, 10.721], [7.167, 7.96, 10.717], [4.374, 0.841, 10.877], [4.056, 11.922, 10.88], [8.302, 11.706, 11.26], [4.414, 2.309, 11.553], [5.847, 7.418, 11.539], [2.92, 4.199, 11.586], [7.69, 10.353, 11.7], [5.954, 5.923, 12.065], [2.94, 5.742, 12.128], [2.923, 2.609, 12.144], [5.859, 2.413, 12.259], [5.306, 10.919, 12.6], [8.089, 9.679, 12.96], [4.4, 8.593, 13.325], [2.958, 6.668, 13.366], [6.167, 5.395, 13.459], [2.708, 2.315, 13.592], [6.003, 2.534, 13.82], [7.297, 8.426, 14.702], [5.139, 11.626, 14.779], [1.847, 4.008, 14.829], [3.33, 9.994, 14.839], [5.418, 6.969, 14.856], [4.022, 1.024, 14.872], [3.739, 5.394, 14.979], [1.673, 6.205, 15.296], [7.13, 10.712, 15.3], [0.218, 0.301, 15.326], [3.89, 3.219, 15.345], [3.46, 7.661, 15.402], [5.702, 4.724, 15.395], [1.965, 1.819, 15.428], [5.316, 9.219, 15.414], [2.398, 9.2, 16.708], [6.408, 7.726, 16.703], [5.002, 1.787, 16.696], [4.221, 10.716, 16.704], [3.151, 0.273, 16.734], [2.738, 4.707, 16.755], [0.947, 3.275, 16.784], [4.588, 6.261, 16.802], [8.035, 11.436, 17.31], [1.134, 1.012, 17.3], [2.973, 2.503, 17.305], [6.578, 5.498, 17.316], [4.76, 3.999, 17.288], [2.578, 6.968, 17.32], [4.406, 8.486, 17.317], [6.218, 9.948, 17.306], [4.061, 1.014, 18.668], [5.855, 2.501, 18.649], [1.858, 4.021, 18.681], [5.497, 6.994, 18.68], [3.662, 5.484, 18.686], [7.305, 8.466, 18.648], [3.31, 9.941, 18.676], [5.127, 11.431, 18.64], [0.242, 0.258, 19.25], [2.06, 1.755, 19.216], [3.853, 3.256, 19.24], [1.68, 6.242, 19.276], [5.664, 4.758, 19.229], [3.485, 7.712, 19.23], [5.313, 9.222, 19.239], [7.134, 10.702, 19.268], [4.956, 1.733, 20.561], [0.956, 3.274, 20.572], [2.743, 4.754, 20.605], [6.396, 7.732, 20.584], [4.556, 6.228, 20.623], [2.397, 9.19, 20.612], [4.227, 10.692, 20.607], [3.159, 0.27, 20.597]]}, "structure_relaxed_in_r2scan": {"lattice_angstrom": [[5.808, 0.0, 0.0], [2.884, 11.902, 0.0], [0.841, 4.959, 36.544]], "species": ["Be", "Be", "Be", "Be", "Be", "Be", "Be", "Be", "Be", "Be", "Be", "Be", "Be", "Be", "Be", "Be", "Be", "Be", "Be", "Be", "Be", "Be", "Be", "Be", "Be", "Be", "Be", "Be", "O", "Be", "Be", "O", "Ga", "O", "Ga", "O", "O", "O", "O", "Be", "Be", "O", "O", "O", "Ga", "Ga", "O", "Ga", "O", "O", "Ga", "O", "O", "Ga", "Ga", "O", "O", "O", "O", "Ga", "Ga", "Ga", "Ga", "Ga", "Ga", "O", "O", "O", "O", "O", "O", "Ga", "Ga", "Ga", "Ga", "O", "O", "O", "O", "O", "O", "Ga", "Ga", "Ga", "Ga", "O", "O", "O", "O", "O", "O", "Ga", "Ga", "Ga", "Ga", "O", "O", "O", "O", "O", "O", "Ga", "Ga", "Ga", "Ga", "O", "O", "O", "O", "O", "O", "Ga", "Ga", "Ga", "Ga", "O", "O", "O", "O", "O", "O", "Ga", "Ga", "Ga", "Ga", "O", "O", "O", "O", "O", "O", "Ga", "Ga", "Ga", "Ga", "O", "O", "O", "O", "O", "O", "Ga", "Ga", "Ga", "Ga", "O", "O", "O", "O", "O", "O", "Ga", "O", "Ga", "Ga", "O", "Ga", "O", "O", "O", "O", "Ga", "Ga", "O", "Ga", "O", "O", "O", "O", "Ga", "O", "Be", "O", "Ga", "O", "O", "Ga", "Ga", "O", "O", "O", "Be", "Be", "Be", "Be", "O", "O", "O", "O", "O", "Ga", "Be", "Ga", "Be", "Be", "Be", "Be", "Be", "Be", "Be", "Be", "Be", "Be", "Be", "Be", "Be", "Be", "Be", "Be", "Be", "Be", "Be", "Be", "Be", "Be", "Be", "Be", "Be", "Be", "Be", "Be", "Be", "Be", "Be", "Be", "Be", "Be", "Be", "Be", "Be", "Be", "Be", "Be", "Be", "Be", "Be", "Be", "Be", "Be", "Be", "Be", "Be", "Be", "Be", "Be", "Be", "Be", "Be", "Be", "Be", "Be", "Be"], "cartesian_positions_angstrom": [[3.491, 3.485, -15.449], [6.759, 10.934, -15.427], [3.178, 7.915, -15.402], [4.97, 9.455, -15.402], [5.357, 5.014, -15.372], [5.676, 0.529, -15.311], [1.667, 2.006, -15.309], [7.162, 6.456, -15.267], [7.858, 9.404, -14.238], [4.586, 2.033, -14.066], [4.256, 6.474, -14.036], [6.397, 3.518, -13.997], [6.082, 7.972, -13.929], [2.424, 4.966, -13.925], [2.766, 0.53, -13.888], [3.838, 10.995, -13.854], [2.663, 2.787, -13.55], [4.375, 4.21, -13.615], [5.868, 10.18, -13.489], [4.058, 8.745, -13.502], [7.599, 11.512, -13.473], [2.33, 7.206, -13.292], [6.195, 5.743, -13.283], [0.777, 1.405, -13.169], [7.706, 9.299, -12.348], [4.9, 2.763, -11.933], [2.83, 3.808, -11.683], [5.65, 8.606, -11.652], [0.258, 1.732, -11.56], [5.802, 11.654, -11.611], [0.09, 0.14, -11.383], [7.045, 9.009, -11.016], [3.139, 7.024, -11.065], [4.204, 3.742, -10.879], [6.114, 5.308, -11.036], [4.421, 11.562, -10.794], [7.215, 11.743, -10.609], [1.643, 3.84, -10.599], [4.703, 8.032, -10.58], [1.066, 2.342, -10.256], [7.232, 10.149, -9.966], [3.004, 6.024, -9.314], [2.707, 2.045, -9.156], [5.944, 5.946, -9.22], [4.299, 1.094, -9.126], [4.328, 10.777, -9.123], [5.926, 1.973, -9.05], [3.021, 4.069, -9.136], [2.69, 9.98, -9.018], [5.948, 9.868, -8.944], [5.657, 7.839, -8.97], [4.215, 4.025, -7.646], [4.307, 0.076, -7.581], [2.877, 6.956, -7.711], [5.836, 4.891, -7.697], [4.379, 11.849, -7.61], [7.112, 7.975, -7.608], [1.615, 3.911, -7.628], [4.458, 7.895, -7.537], [1.384, 1.877, -7.587], [7.338, 10.03, -7.482], [4.359, 10.833, -6.08], [4.367, 1.104, -6.066], [2.99, 4.084, -6.088], [5.708, 7.798, -6.045], [2.755, 9.942, -6.033], [5.98, 1.969, -6.07], [5.935, 9.825, -6.048], [2.778, 2.083, -6.087], [2.846, 6.006, -6.109], [5.842, 5.876, -6.112], [5.802, 4.873, -4.557], [2.89, 7.029, -4.557], [7.328, 10.013, -4.557], [1.364, 1.888, -4.557], [4.192, 3.996, -4.557], [4.5, 7.906, -4.557], [1.58, 3.888, -4.557], [7.111, 8.013, -4.557], [4.309, 0.045, -4.557], [4.382, 11.857, -4.557], [4.339, 10.824, -3.038], [4.352, 1.078, -3.038], [2.982, 4.062, -3.038], [5.709, 7.839, -3.038], [2.729, 9.947, -3.038], [5.962, 1.955, -3.038], [5.926, 9.839, -3.038], [2.766, 2.062, -3.038], [2.847, 5.996, -3.038], [5.844, 5.906, -3.038], [5.802, 4.873, -1.519], [2.89, 7.029, -1.519], [7.328, 10.013, -1.519], [1.364, 1.888, -1.519], [4.192, 3.996, -1.519], [4.5, 7.906, -1.519], [1.58, 3.888, -1.519], [7.111, 8.013, -1.519], [4.309, 0.045, -1.519], [4.382, 11.857, -1.519], [4.339, 10.824, 0.0], [4.352, 1.078, 0.0], [2.982, 4.062, 0.0], [5.709, 7.839, 0.0], [2.729, 9.947, 0.0], [5.962, 1.955, 0.0], [5.926, 9.839, 0.0], [2.766, 2.062, 0.0], [2.847, 5.996, 0.0], [5.844, 5.906, 0.0], [5.802, 4.873, 1.519], [2.89, 7.029, 1.519], [7.328, 10.013, 1.519], [1.364, 1.888, 1.519], [4.192, 3.996, 1.519], [4.5, 7.906, 1.519], [1.58, 3.888, 1.519], [7.111, 8.013, 1.519], [4.309, 0.045, 1.519], [4.382, 11.857, 1.519], [4.339, 10.824, 3.038], [4.352, 1.078, 3.038], [2.982, 4.062, 3.038], [5.709, 7.839, 3.038], [2.729, 9.947, 3.038], [5.962, 1.955, 3.038], [5.926, 9.839, 3.038], [2.766, 2.062, 3.038], [2.847, 5.996, 3.038], [5.844, 5.906, 3.038], [5.802, 4.873, 4.557], [2.89, 7.029, 4.557], [7.328, 10.013, 4.557], [1.364, 1.888, 4.557], [4.192, 3.996, 4.557], [4.5, 7.906, 4.557], [1.58, 3.888, 4.557], [7.111, 8.013, 4.557], [4.309, 0.045, 4.557], [4.382, 11.857, 4.557], [4.349, 10.852, 6.124], [4.363, 1.066, 6.086], [2.976, 4.068, 6.048], [5.714, 7.857, 6.055], [2.73, 9.982, 6.082], [5.983, 1.924, 6.083], [5.94, 9.862, 6.096], [2.774, 2.041, 6.067], [2.853, 6.012, 6.081], [5.849, 5.922, 6.062], [5.823, 4.86, 7.567], [1.614, 3.919, 7.516], [1.393, 1.863, 7.605], [7.365, 10.057, 7.622], [4.492, 7.934, 7.554], [2.891, 7.037, 7.612], [4.217, 3.984, 7.532], [7.112, 8.027, 7.598], [4.344, 0.085, 7.656], [4.403, 11.818, 7.696], [2.979, 4.081, 8.99], [5.702, 7.83, 9.015], [5.867, 5.881, 9.086], [4.391, 1.25, 9.088], [2.907, 6.003, 9.128], [5.996, 2.136, 9.062], [2.747, 2.103, 9.067], [2.768, 9.893, 9.121], [4.389, 10.823, 9.293], [6.01, 9.84, 9.244], [7.483, 9.554, 10.279], [1.641, 3.957, 10.517], [5.813, 4.841, 10.622], [4.626, 7.766, 10.59], [4.243, 3.873, 10.56], [2.973, 6.946, 10.746], [1.347, 2.024, 10.709], [7.175, 7.957, 10.664], [4.418, 0.835, 10.865], [4.068, 12.02, 10.715], [8.411, 11.732, 11.216], [4.421, 2.242, 11.602], [5.858, 7.456, 11.535], [2.919, 4.148, 11.562], [7.96, 10.322, 11.575], [5.954, 5.961, 12.084], [2.923, 5.658, 12.089], [2.941, 2.592, 12.157], [5.864, 2.441, 12.253], [5.606, 10.257, 13.212], [7.957, 9.748, 12.947], [4.052, 8.399, 13.407], [2.905, 6.449, 13.409], [6.183, 5.439, 13.503], [2.723, 2.388, 13.634], [6.052, 2.637, 13.804], [7.218, 8.412, 14.625], [5.075, 11.7, 14.854], [1.83, 4.009, 14.863], [3.389, 10.161, 14.785], [5.323, 6.914, 14.929], [3.952, 1.062, 14.97], [3.664, 5.324, 15.08], [1.596, 6.167, 15.287], [7.078, 10.736, 15.23], [0.185, 0.352, 15.34], [3.889, 3.204, 15.341], [3.342, 7.536, 15.486], [5.657, 4.692, 15.397], [1.901, 1.849, 15.422], [5.236, 9.157, 15.438], [2.362, 9.21, 16.698], [6.373, 7.722, 16.734], [4.998, 1.793, 16.725], [4.175, 10.713, 16.76], [3.12, 0.249, 16.783], [2.689, 4.679, 16.839], [0.931, 3.264, 16.839], [4.521, 6.203, 16.869], [7.999, 11.444, 17.296], [1.109, 1.008, 17.302], [2.954, 2.471, 17.293], [6.53, 5.481, 17.322], [4.729, 3.991, 17.284], [2.524, 6.928, 17.357], [4.342, 8.436, 17.32], [6.187, 9.951, 17.305], [4.032, 1.005, 18.687], [5.825, 2.496, 18.675], [1.82, 3.999, 18.722], [5.454, 6.98, 18.716], [3.62, 5.473, 18.732], [7.252, 8.467, 18.68], [3.259, 9.933, 18.694], [5.083, 11.416, 18.669], [0.203, 0.247, 19.24], [2.031, 1.747, 19.211], [3.821, 3.232, 19.225], [1.635, 6.228, 19.28], [5.629, 4.746, 19.243], [3.438, 7.7, 19.264], [5.257, 9.202, 19.212], [7.087, 10.691, 19.262], [4.925, 1.723, 20.557], [0.928, 3.275, 20.622], [2.704, 4.755, 20.636], [6.348, 7.739, 20.609], [4.509, 6.22, 20.638], [2.357, 9.19, 20.634], [4.192, 10.674, 20.611], [3.127, 0.263, 20.604]]}}], "notes_on_the_results": {"notes": ["in cell 1 one or more of the contact's atoms have at least four O neighbours, as in their oxide, which the mixed layer's thickness can miss; the barrier is that of this reacted interface", "in cell 1 the two interfaces together hold much more O than the semiconductor's formula gives, as the search could add and remove atoms; a real contact with less O to draw on could have another barrier", "at electron barriers under 0.31 eV the Fermi level is inside r²SCAN's own conduction band, whose electrons may hold the barrier up", "in its cell the two crystals have mixed, so the interface isn't abrupt: the barrier there is that of the mixed layer found, and not of the contact's own crystal and face, and the interface energy includes the heat of that reaction, as far as this thin cell and short search let it go", "the search could add or remove atoms at the chemical potentials given, as if from a reservoir, and the interface energy includes what that gained; had the two crystals been their only source, with pure elements left over, the same cells would give −0.41 J/m², or less if those elements reacted in turn", "the valence edge is the highest level on the k-mesh, without spin–orbit coupling, so the gap and the hole barrier may be a little over this method's converged values"]}, "run_times": ["structure search with the learned potential PET-MAD, 4 runs (235 to 285 atoms): 993 to 1,548 s each on 16 vCPUs (AMD EPYC, Intel Xeon).", "r²SCAN relaxation (252 atoms): 354 s on 16 vCPUs (AMD EPYC).", "r²SCAN single point (252 atoms): 1,373 s on 16 vCPUs (AMD EPYC)."]}